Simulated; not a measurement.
{"formula": "MgRh6Sb4", "space_group": "P-6m2", "property": "Mössbauer parameters", "of": {"nucleus": "121Sb"}, "method": {"name": "r²SCAN", "program": "dft", "known_error": "In our tests its isomer shifts missed 16 measured ones by 0.5 mm/s on average, and its quadrupole couplings missed 83 measured ones of various elements, three of them Sb's, by 10% in the median."}, "notes": ["The parameters are for atoms at rest. Velocities are for the γ ray of 37.13 keV. The coupling is eQVzz, for the ground level's tabulated quadrupole moment Q of −543 mb (Stone, IAEA, INDC(NDS)-0833, 2021). A site's number counts its element's sites in the structure's order.", "The isomer shift is against InSb, from the density at the nucleus by a straight line that is fitted to the measured shifts of 16 sites. In our tests that line put InSb itself at +0.47 mm/s, and not at zero. How well it ranks similar crystals hasn't been tested.", "Spin–orbit coupling is left out, which can move the gradients at and beside Sb. In our tests it moved some heavy elements' by next to nothing, and Bi's in Bi₂Se₃ by over half."], "structure": {"cell": {"a": 7.693, "c": 3.811}, "sites": [["Mg", "1a", 0, 0, 0], ["Rh", "3j", 0.5342, 0.4658, 0], ["Rh", "3k", 0.1957, 0.8043, 0.5], ["Sb", "1c", "1/3", "2/3", 0], ["Sb", "3k", 0.8128, 0.1872, 0.5]], "relaxed_in": "r²SCAN", "starting_structure": "a calculated one from the Alexandria database"}, "values": {"sites": {"Sb1": {"isomer_shift_mm_per_s": 2.73, "quadrupole_coupling_mm_per_s": 1.25, "Vzz_1e21_V_per_m2": -2.85, "asymmetry": 0, "Vzz_axis": "along c"}, "Sb2": {"isomer_shift_mm_per_s": 1.87, "quadrupole_coupling_mm_per_s": 6.63, "Vzz_1e21_V_per_m2": -15.1, "asymmetry": 0.72, "Vzz_axis": "at right angles to c"}}, "mean_isomer_shift_mm_per_s": 2.09}, "ground_state": {"method": "r²SCAN", "program": "dft", "energy_above_hull_meV_per_atom": 69, "magnetic_order": "none"}, "notes_on_the_results": {"notes": ["By Löwdin's projections, Sb1's valence shell holds 1.51 s and 3.30 p electrons, of which the p orbital along the axis of Vzz holds 1.10 electrons, and the two across it 1.10 each on average; Sb2's valence shell holds 1.56 s and 3.42 p electrons, of which the p orbital along the axis of Vzz holds 1.17 electrons, and the two across it 1.12 each on average. These counts move charge from anions to cations, so they compare only between sites with like neighbours, and to about 0.03 electron. In our tests an imbalance of under 0.2 electron followed the gradient poorly. In a few test crystals an s electron was worth about −19 mm/s of shift, and a p electron +1."]}, "run_times": {"this_property": ["r²SCAN single point with electric field gradients (11 atoms, 1,377 k-points): 18 s on 16 vCPUs (AMD EPYC).", "r²SCAN single point with electric field gradients (11 atoms, 637 k-points): 32 s on 4 vCPUs (AMD EPYC).", "r²SCAN single point (11 atoms, 637 k-points): 45 s on 4 vCPUs (AMD EPYC).", "Together these used 9.9 vCPU-minutes."]}}